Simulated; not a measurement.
{"formula": "SrAuZn2Al", "space_group": "I4mm", "property": "relaxed structure and formation energy", "method": {"name": "r²SCAN", "program": "dft", "known_error": "On alloys and other crystals with few anions or none in our tests, it missed measured formation enthalpies by 0.05 eV per atom and volumes by 1.5% on average. Its competing phases and elements may have used any of our builds. Put on one zero, their energies agreed within 0.13 meV per atom in nine of ten, but about one magnetic run in fifty ended in another state."}, "notes": ["A learned potential took the relaxation's first steps, and DFT finished it. No distortion of lower symmetry was looked for, except any that an order of spins or orbitals brings, so the crystal may be unstable against one.", "The values with spin–orbit coupling rest on a further run, with no atom moved. All the others leave it out.", "The hull is built from a list of measured and predicted phases of these elements, in the same method. Most of those were relaxed by a learned potential and then loosely by DFT, which in a few left the potential's cell as it was.", "In our tests the cohesive energies of 22 transition metals missed by 0.4 eV per atom on average, and a compound carries its elements' errors in proportion.", "The states at the Fermi level are averaged over about 0.1 eV.", "The formation energy is relative to fcc Sr (ferromagnetic in r²SCAN, unlike the real metal; the moments lower that metal by about 8 meV per Sr atom), fcc Au, hcp Zn and fcc Al.", "Our list of phases has no other structure of this formula, so none was compared."], "values": {"formation_energy_eV_per_atom": -0.423, "energy_above_hull_meV_per_atom": 64, "cohesive_energy_eV_per_atom": 2.77, "band_gap_eV": 0.0, "states_at_fermi_level_per_eV_per_atom": 0.47, "unenhanced_sommerfeld_coefficient_mJ_per_K2_per_mol_of_atoms": 1.11, "density_g_per_cm3": 6.98, "volume_Å3_per_atom": 21.03, "magnetic_order": "none", "formation_energy_with_spin_orbit_eV_per_atom": -0.432, "band_gap_with_spin_orbit_eV": 0.0, "states_at_fermi_level_with_spin_orbit_per_eV_per_atom": 0.47, "dimensions_of_bonding": 3, "is_polar": true, "nearest_neighbours_Å": {"Au–Al": 2.52, "Zn–Al": 2.58, "Sr–Au": 3.38}, "neighbours": {"Sr": "4 Au at 3.38 Å, 4 Al at 3.44 Å and 8 Zn at 3.45 Å", "Au": "1 Al at 2.52 Å, 4 Zn at 2.66 Å and 4 Sr at 3.38 Å", "Zn": "2 Al at 2.58 Å, 2 Au at 2.66 Å, 4 Zn at 3.16 Å and 4 Sr at 3.45 Å [distorted cuboctahedron]", "Al": "1 Au at 2.52 Å, 4 Zn at 2.58 Å and 4 Sr at 3.44 Å"}, "lowest_mixture_of_other_formulas": [{"formula": "SrZn5", "space_group": "Pnma", "share_of_atoms": 0.48, "formation_energy_eV_per_atom": -0.26, "structure_is_from": "the Materials Project"}, {"formula": "SrAu2Al2", "space_group": "I4/mmm", "share_of_atoms": 0.4, "formation_energy_eV_per_atom": -0.701, "structure_is_from": "OQMD"}, {"formula": "SrAuAl", "space_group": "P2_13", "share_of_atoms": 0.12, "formation_energy_eV_per_atom": -0.682, "structure_is_from": "Alexandria"}], "energy_above_that_mixture_meV_per_atom": 64}, "structure": {"cell": {"a": 4.472, "c": 10.516}, "sites": [["Sr", "2a", 0, 0, 0], ["Au", "2a", 0, 0, 0.3876], ["Zn", "4b", 0, 0.5, 0.25], ["Al", "2a", 0, 0, 0.6276]], "relaxed_in": "r²SCAN", "before_relaxation": {"source": "a calculated one from the Open Quantum Materials Database", "space_group": "I4mm", "cell": {"a": 4.422, "c": 10.977}, "sites": [["Sr", "2a", 0, 0, 0], ["Au", "2a", 0, 0, 0.3924], ["Zn", "4b", 0, 0.5, 0.2497], ["Al", "2a", 0, 0, 0.6246]]}}, "notes_on_the_results": {"notes": ["No lower state came from starting with parallel spins."]}, "run_times": {"relaxation_and_ground_state": ["The learned potential PET-MAD, first guess at the structure, which DFT may not use (5 atoms): 11 s on 4 vCPUs (AMD EPYC).", "r²SCAN single point, 5 runs (5 atoms): from 7 s (288 k-points, light settings) to 12 s (864 k-points) on 4 vCPUs, summing to 49 s.", "r²SCAN relaxation (5 atoms, 400 k-points, 5 steps): 13 s on 4 vCPUs (AMD EPYC).", "r²SCAN single point with band energies (5 atoms, 512 k-points, bands at 199 k-points): 24 s on 4 vCPUs (Intel Xeon).", "r²SCAN single point with density of states (5 atoms, 243 k-points, 1,944-point k-mesh for the density of states): 13 s on 4 vCPUs (AMD EPYC).", "r²SCAN+SOC single point with density of states (5 atoms, 243 k-points, 1,944-point k-mesh for the density of states): 15 s on 16 vCPUs (AMD EPYC).", "Together these used 11 vCPU-minutes."]}}